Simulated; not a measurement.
{"formula": "ScHfZr", "space_group": "I4mm", "property": "relaxed structure and formation energy", "method": {"name": "r²SCAN", "program": "dft", "known_error": "On alloys and other crystals with few anions or none in our tests, it missed measured formation enthalpies by 0.05 eV per atom and volumes by 1.5% on average. Its competing phases and elements may have used any of our builds. Put on one zero, their energies agreed within 0.13 meV per atom in nine of ten, but about one magnetic run in fifty ended in another state."}, "notes": ["A learned potential took the relaxation's first steps, and DFT finished it. No distortion of lower symmetry was looked for, except any that an order of spins or orbitals brings, so the crystal may be unstable against one.", "The values with spin–orbit coupling rest on a further run, with no atom moved. All the others leave it out.", "The hull is built from a list of measured and predicted phases of these elements, in the same method. Most of those were relaxed by a learned potential and then loosely by DFT, which in a few left the potential's cell as it was.", "In our tests the cohesive energies of 22 transition metals missed by 0.4 eV per atom on average, and a compound carries its elements' errors in proportion.", "The states at the Fermi level are averaged over about 0.1 eV.", "The formation energy is relative to hcp Sc (ferromagnetic in r²SCAN, unlike the real metal; the moments lower that metal by about 40 meV per Sc atom), hcp Hf and ω-Zr (lower in r²SCAN than its usual form).", "Our list of phases has no other structure of this formula, so none was compared."], "structure": {"cell": {"a": 3.111, "c": 14.553}, "sites": [["Sc", "2a", 0, 0, 0], ["Hf", "2a", 0, 0, 0.3323], ["Zr", "2a", 0, 0, 0.6789]], "relaxed_in": "r²SCAN", "before_relaxation": {"source": "a calculated one from the Alexandria database", "space_group": "I4mm", "cell": {"a": 3.145, "c": 14.016}, "sites": [["Sc", "2a", 0, 0, 0], ["Hf", "2a", 0, 0, 0.3345], ["Zr", "2a", 0, 0, 0.6743]]}}, "values": {"formation_energy_eV_per_atom": 0.087, "energy_above_hull_meV_per_atom": 104, "cohesive_energy_eV_per_atom": 5.27, "band_gap_eV": 0.0, "states_at_fermi_level_per_eV_per_atom": 1.48, "unenhanced_sommerfeld_coefficient_mJ_per_K2_per_mol_of_atoms": 3.5, "density_g_per_cm3": 7.42, "volume_Å3_per_atom": 23.48, "magnetic_order": "none", "formation_energy_with_spin_orbit_eV_per_atom": 0.083, "band_gap_with_spin_orbit_eV": 0.0, "states_at_fermi_level_with_spin_orbit_per_eV_per_atom": 1.46, "dimensions_of_bonding": 3, "is_polar": true, "nearest_neighbours_Å": {"Hf–Hf": 3.11, "Sc–Sc": 3.11, "Zr–Zr": 3.11}, "neighbours": {"Sc": "4 Sc at 3.11 Å, 4 Hf at 3.29 Å and 4 Zr at 3.41 Å [cuboctahedron]", "Hf": "4 Hf at 3.11 Å, 4 Zr at 3.13 Å and 4 Sc at 3.29 Å [cuboctahedron]", "Zr": "4 Zr at 3.11 Å, 4 Hf at 3.13 Å and 4 Sc at 3.41 Å [cuboctahedron]"}, "lowest_mixture_of_other_formulas": [{"formula": "HfZr2", "space_group": "P6/mmm", "share_of_atoms": 0.5, "formation_energy_eV_per_atom": -0.03, "structure_is_from": "OQMD"}, {"formula": "Sc", "share_of_atoms": 0.3}, {"formula": "ScHf5", "space_group": "P-62m", "share_of_atoms": 0.2, "formation_energy_eV_per_atom": -0.006, "structure_is_from": "the Materials Project"}], "energy_above_that_mixture_meV_per_atom": 104}, "notes_on_the_results": {"notes": ["No lower state came from starting with parallel or opposed spins. The first, coarse run had moments, which died in the relaxation."]}, "run_times": {"relaxation_and_ground_state": ["The learned potential PET-MAD, first guess at the structure, which DFT may not use (3 atoms): 14 s on 4 vCPUs (AMD EPYC).", "r²SCAN single point, 14 runs: from 5 s (3 atoms, 512 k-points, light settings) to 45 s (6 atoms, 288 k-points, spin-polarised, light settings) on 4 vCPUs (AMD EPYC), summing to 3.5 min.", "r²SCAN relaxation, 2 runs (3 atoms, 512 k-points, spin-polarised): 42 s (11 steps) and 73 s (12 steps) on 4 vCPUs (AMD EPYC).", "r²SCAN relaxation (3 atoms, 3,087 k-points, 4 steps): 15 s on 16 vCPUs (AMD EPYC).", "r²SCAN single point with band energies (3 atoms, 675 k-points, bands at 283 k-points): 8 s on 4 vCPUs (AMD EPYC).", "r²SCAN single point with density of states (3 atoms, 1,944 k-points): 19 s on 4 vCPUs (AMD EPYC).", "r²SCAN+SOC single point with density of states (3 atoms, 1,944 k-points): 20 s on 16 vCPUs (AMD EPYC).", "Together these used 34 vCPU-minutes."]}}